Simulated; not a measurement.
{"formula": "ZnGeF6", "space_group": "R-3", "property": "large polarons", "method": {"name": "r²SCAN, by Fröhlich's model and Feynman's solution of it, from the band masses, the Born charges and the vibrations at Γ", "program": "dft", "known_error": "In our tests on six simple semiconductors and halides, the electrons' coupling lay within 20% of the value that follows from measurements in five (listed by Devreese, arXiv:cond-mat/0004497) and was half of it in CuCl (whose measured phonon we took from memory), and holes, edges of d or f bands and compounds of Pb, Bi or Po weren't tested."}, "notes": ["Masses are in electron masses, at the polar phonons' energy from each band edge, and α is the Fröhlich coupling. The model leaves out short-range forces, which can trap a carrier whatever its α.", "Here k is in the reciprocal vectors of the cell that is given.", "The remaining notes are on the crystal's structure and ground state.", "The gap of a halide in r²SCAN is typically 25 to 35% too narrow, by our tests."], "caution": "Some of these results are doubtful; see the notes after them.", "structure": {"cell": {"a": 4.96, "c": 13.279}, "sites": [["Zn", "3a", 0, 0, 0], ["Ge", "3b", 0, 0, 0.5], ["F", "18f", 0.0226, 0.3869, 0.2451]], "relaxed_in": "r²SCAN", "starting_structure": "a calculated one, made by putting other elements into a structure from the Materials Project or the Crystallography Open Database and relaxing it with the learned potential PET-OMat"}, "values": {"electron_frohlich_coupling": 3.41, "electron_polaron_binding_meV": 187, "electron_polaron_mass_m_e": 1.1, "hole_frohlich_coupling": null, "hole_polaron_binding_meV": null, "hole_polaron_mass_m_e": null, "mean_longitudinal_polar_phonon_meV": 52}, "ground_state": {"method": "r²SCAN", "program": "dft", "energy_above_hull_meV_per_atom": 0, "magnetic_order": "none"}, "notes_on_the_results": {"notes": ["ε∞ is 2.23 and ε₀ is 5.97, and 1/ε∞ − 1/ε₀, as a mean over directions, is 0.280. The longitudinal polar modes that screen most lie between 26 and 85 meV. One mean stands for them only roughly.", "Electrons, at Γ: the conductivity mass is 0.54, and α uses ⟨√m⟩² = 0.54. Summed over the polar modes, α is 3.41, and with a mean phonon of 52 meV the length √(ħ/2mω) is 11.6 Å. The polaron is bound by 187 meV, and its mass is 1.1.", "Holes, at the zone-boundary point k = (0, 0.5, 1): the conductivity mass is 3.5, and α uses ⟨√m⟩² = 6.1, over 2 bands. Summed over the polar modes, α is 11.47, and with a mean phonon of 52 meV the length √(ħ/2mω) is 3.5 Å. The polaron is bound by 881 meV, and its mass is 1400. With the band's anisotropy, the coupling is taken to add to the polaron's mass as α = 12.98 would in a round band. The bands' mixing, which is left out, would make the polaron heavier. By direction and band, the masses run from about 2.1 to 23 or more, so one mass stands for them only roughly. The polaron's binding and mass are unsure, since so strongly coupled a carrier may well trap itself and hop, which a large polaron's model doesn't describe. None of these numbers for the holes counts as a value, since in r²SCAN another valley at Γ, or a flat stretch of the band, lies within 0.05 eV of their edge, and the model leaves that out."]}, "run_times": {"this_property": ["r²SCAN DFPT Γ-point phonons, permittivity and Born charges with their ground state (8 atoms, 100 k-points, further k-points of its own for the field's response): 7 s on 16 vCPUs (AMD EPYC).", "r²SCAN single point with band energies, 4 runs (8 atoms, 100 k-points): from 3 s (bands at 3 k-points) to 7 s (bands at 189 k-points) on 4 vCPUs (AMD EPYC), summing to 18 s.", "Together these used 3.1 vCPU-minutes."]}}